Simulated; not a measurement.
{"formula": "Sr2Ir3CuSn4", "space_group": "P-4m2", "property": "Mössbauer parameters", "of": {"nucleus": "193Ir"}, "method": {"name": "r²SCAN", "program": "dft", "known_error": "These runs use's own PAW data, which differ from the ground state's."}, "notes": ["Spin–orbit coupling is left out, which can move the gradients at and beside Ir and Sn. In our tests it moved some heavy elements' by next to nothing, and Bi's in Bi₂Se₃ by over half.", "The line was fitted to shifts from −2.26 to +0.26 mm/s, so one outside that range may be further off."], "structure": {"cell": {"a": 4.587, "c": 10.653}, "sites": [["Sr", "2g", 0, 0.5, 0.2452], ["Ir", "1a", 0, 0, 0], ["Ir", "2g", 0, 0.5, 0.6292], ["Cu", "1b", 0.5, 0.5, 0], ["Sn", "1c", 0.5, 0.5, 0.5], ["Sn", "1d", 0, 0, 0.5], ["Sn", "2g", 0, 0.5, 0.8763]], "relaxed_in": "r²SCAN", "starting_structure": "a calculated one from the Alexandria database"}, "values": {"sites": {"Ir1": {"isomer_shift_mm_per_s": -0.1, "quadrupole_splitting_mm_per_s": 0.77, "Vzz_1e21_V_per_m2": 4.99, "asymmetry": 0, "Vzz_axis": "along c"}, "Ir2": {"isomer_shift_mm_per_s": 0.34, "quadrupole_splitting_mm_per_s": -0.85, "Vzz_1e21_V_per_m2": -5.52, "asymmetry": 0.15, "Vzz_axis": "along c (towards a neighbouring Sn)"}}, "mean_isomer_shift_mm_per_s": 0.19}, "ground_state": {"method": "r²SCAN", "program": "dft", "energy_above_hull_meV_per_atom": 45, "magnetic_order": "none"}, "notes_on_the_results": {"notes": ["The parameters are for atoms at rest. Velocities are for the γ ray of 73 keV. The splitting has the sign of eQVzz, for the ground level's tabulated quadrupole moment Q of +751 mb (Stone, IAEA, INDC(NDS)-0833, 2021). A site's number counts its element's sites in the structure's order.", "By Löwdin's projections in the DFT code, Ir1's d orbitals hold 8.28 electrons, and dxy + dx²−y² − (dxz + dyz)/2 − dz² is −0.16, with z along the axis of Vzz; Ir2's d orbitals hold 8.27 electrons, and dxy + dx²−y² − (dxz + dyz)/2 − dz² is 0.00, with z along the axis of Vzz. These counts move charge from anions to cations, so they compare only between sites with like neighbours, and to about 0.03 electron. A positive imbalance makes Vzz more positive, but uneven p orbitals, which aren't counted, often outweigh it.", "The isomer shift is against Ir metal, from the density at the nucleus by a straight line that is fitted to the measured shifts of 7 sites. So few sites make the known error itself unsure, and five of them are complex ions, which we calculated in salts of our own choice."]}, "run_times": {"this_property": ["r²SCAN single point with electric field gradients (10 atoms, 1,800 k-points): 5.1 min on 4 vCPUs (Intel Xeon).", "r²SCAN single point with electric field gradients on a coarser k-mesh as a check (10 atoms, 784 k-points): 72 s on 4 vCPUs (Intel Xeon).", "r²SCAN single point (10 atoms, 384 k-points): 45 s on 4 vCPUs (AMD EPYC).", "Together these used 28 vCPU-minutes."]}}